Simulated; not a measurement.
{"formula": "NdOs2", "space_group": "P6_3/mmc", "property": "relaxed structure and formation energy", "method": {"name": "r²SCAN", "program": "our DFT code", "known_error": "On compounds of trivalent lanthanides with 4f in the core in our tests, it missed measured volumes by 1.5% and five formation enthalpies by 0.1 eV per atom on average. Its competing phases and elements may have used one too. Put on one zero, their energies agreed within 0.13 meV per atom in nine of ten, but about one magnetic run in fifty ended in another state."}, "notes": ["A learned potential took the relaxation's first steps, and DFT finished it. No distortion of lower symmetry was looked for, except any that an order of spins or orbitals brings, so the crystal may be unstable against one.", "The values with spin–orbit coupling rest on a further run, with no atom moved. All the others leave it out. In our tests on six compounds, our DFT code and VASP differed by 0.01 eV per atom on average in the coupling's effect on the formation energy. The coupling's change in the states at the Fermi level is from a coarse mesh of k-points, which in our tests left it up to 0.06 per eV per atom off.", "The hull is built from a list of measured and predicted phases of these elements, in the same method. Most of those were relaxed by a learned potential and then loosely by DFT, which in a few left the potential's cell as it was.", "The states at the Fermi level are averaged over about 0.1 eV.", "A label such as Os1 counts that element's sites, in the structure's order.", "The formation energy is relative to double hcp Nd and hcp Os.", "Nd is calculated as trivalent, with its 4f electrons held in the core, so their moment and levels are left out. Its PAW file is pslibrary's, regenerated with an added f projector that was set by agreement with VASP.", "Holding 4f in the core leaves false steps in formation energy from one lanthanide to the next. The energy above the hull mostly cancels these steps. A frozen 4f shell overstates the lanthanides' contraction. In our r²SCAN tests against measured cells, insulators' volumes were typically 2% too large with Pr or Nd and 1 to 2% too small with Dy to Tm, against 0.5% too large with Y, La or Lu.", "Its values with spin–orbit coupling are our DFT code's without it, plus the changes that VASP finds in r²SCAN, since our DFT code can't add it with our PAW files that hold 4f electrons in the core."], "caution": "Some of these results are doubtful; see the notes after them.", "structure": {"cell": {"a": 5.327, "c": 9.146}, "sites": [["Nd", "4f", "1/3", "2/3", 0.0648], ["Os", "2a", 0, 0, 0], ["Os", "6h", 0.8305, 0.661, 0.25]], "relaxed_in": "r²SCAN", "before_relaxation": {"source": "a calculated one from the Materials Project", "space_group": "P6_3/mmc", "cell": {"a": 5.335, "c": 9.147}, "sites": [["Nd", "4f", "1/3", "2/3", 0.0647], ["Os", "2a", 0, 0, 0], ["Os", "6h", 0.8304, 0.6608, 0.25]]}}, "values": {"formation_energy_eV_per_atom": -0.127, "energy_above_hull_meV_per_atom": 0, "band_gap_eV": 0.0, "states_at_fermi_level_per_eV_per_atom": 0.98, "unenhanced_sommerfeld_coefficient_mJ_per_K2_per_mol_of_atoms": 2.3, "density_g_per_cm3": 15.51, "volume_Å3_per_atom": 18.73, "magnetic_order_without_4f_moments": "none", "formation_energy_with_spin_orbit_eV_per_atom": -0.176, "band_gap_with_spin_orbit_eV": 0.0, "states_at_fermi_level_with_spin_orbit_per_eV_per_atom": 0.97, "dimensions_of_bonding": 3, "is_polar": false, "nearest_neighbours_Å": {"Os–Os": 2.62, "Nd–Os": 3.13}, "neighbours": {"Nd": "12 Os (3 at 3.13, 6 at 3.16 and 3 at 3.25 Å) and 4 Nd (3 at 3.30 and 1 at 3.39 Å)", "Os1": "6 Os at 2.77 Å and 6 Nd at 3.13 Å [icosahedron]", "Os2": "6 Os (2 at 2.62, 2 at 2.71 and 2 at 2.77 Å) and 6 Nd (4 at 3.16 and 2 at 3.25 Å) [icosahedron]"}, "lowest_mixture_of_other_formulas": [{"formula": "Nd2Os3", "space_group": "Immm", "share_of_atoms": 0.833, "formation_energy_eV_per_atom": -0.126, "structure_is_from": "Alexandria"}, {"formula": "Os", "share_of_atoms": 0.167}], "energy_above_that_mixture_meV_per_atom": -22}, "notes_on_the_results": {"notes": ["Learned potentials relaxed some other structures of this formula and put them higher, and DFT didn't calculate them, so one may still be lower. The nearest is in space group Fd-3m, and is estimated to lie about 30 meV per atom higher.", "The relaxed crystal is itself among the listed phases, one from the Materials Project, and the Materials Project or the COD lists a sample in its space group.", "No lower state came from starting with parallel or opposed spins. The first, coarse run had moments, which died in the relaxation."]}, "run_times": {"relaxation_and_ground_state": ["The learned potential PET-OMat, first guess at the structure, which DFT may not use (12 atoms): 9 s on 4 vCPUs (AMD EPYC).", "Our DFT code, r²SCAN single point, 9 runs (12 atoms): from 12 s (196 k-points, light settings) to 38 s (196 k-points, spin-polarised, light settings) on 4 vCPUs (AMD EPYC), summing to 3.0 min.", "Our DFT code, r²SCAN single point, 4 runs (spin-polarised, light settings): from 14 s (12 atoms, 196 k-points) to 28 s (24 atoms, 96 k-points) on 16 vCPUs (AMD EPYC), summing to 96 s.", "Our DFT code, r²SCAN relaxation, 2 runs (12 atoms, 196 k-points, spin-polarised, 6 steps): 15 to 17 s each on 16 vCPUs (AMD EPYC).", "Our DFT code, r²SCAN single point with band energies (12 atoms, 320 k-points, bands at 102 k-points): 11 s on 16 vCPUs (AMD EPYC)."]}}